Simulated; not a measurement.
{"material": "Ge/In₀.₀₆₂₅Ga₀.₉₃₇₅As₀.₈₇₅Sb₀.₁₂₅ on GaAs(110)", "family": "junctions between semiconductors of different families", "design": {"substrate": "GaAs", "face": "110", "first": "Ge", "second": "In0.0625Ga0.9375As0.875Sb0.125"}, "junction": "Ge/In₀.₀₆₂₅Ga₀.₉₃₇₅As₀.₈₇₅Sb₀.₁₂₅ on GaAs(110)", "substrate": "GaAs", "face": "110", "method": "VASP. Each layer is strained to the substrate's lattice and relaxed in r²SCAN+rVV10. Its band edges are HSE06's, plus the shift that spin–orbit coupling gives the valence edge in r²SCAN. A superlattice of the two, relaxed in r²SCAN, lines them up. An alloy's conduction edge is the centre of its lowest unfolded valley. Its valence edge comes from the centre of its cell's three top levels, split again by the standard three-band formula, with its parents' calculated splitting under this strain and the cell's own strength of spin–orbit coupling.", "check_against_measurements": {"summary": "Against 14 measured junctions between families, the barrier for holes missed by 0.38 eV on average and by up to 0.75. Ten have germanium or its tin alloy as one side, six of them from one laboratory, and all ten steps came out too large in size. Only two join a III–V to a II–VI, and both came out about 0.2 eV too small. The other two, with silicon and copper chloride, came out 0.6 eV too small, and silicon-rich layers were left out of these rules after that was seen. Ten were measured on (001), where the offset depends on the interface's make-up, and all were calculated on (110). Barriers for electrons missed by 0.34 on average, their changes were no better than predicting none, and the gaps weren't scored.", "properties": {"barrier for holes": {"bar": "missed, with values 0.38 eV off on average against a bar of 0.34, though its error in a change is 0.17 where predicting no change has 0.49", "least_change_taken_as_resolved": "0.65 eV"}}, "failed": {"barrier for electrons": "an error in a change of 0.34 eV, against a bar of 0.17 and 0.33 for predicting no change"}}, "limits": "The atoms are at rest and the interfaces abrupt. Each layer is taken as coherent and uniform, whether or not it could be grown so. This method's gaps are mostly too small, by up to about 0.3 eV in cubic III–V compounds, 0.5 in cubic II–VI ones and 0.9 in ZnO, so it can close a narrow gap that is really open. Real interfaces between families mix and dope each other, which is left out. Against the centre of the top levels in cells of 256 atoms, in r²SCAN without spin–orbit coupling, an alloy's valence edge was mostly within 0.04 eV, but up to 0.12 too low in alloys of very unlike anions, whose highest, partly localised level lay up to 0.18 above it. The small cell also mixes the valleys, so the conduction edge can lie 0.3 eV above the cell's lowest level, and is then uncertain by about 0.1.", "definition": "A barrier is the step in energy that a carrier meets in passing from the first layer into the second, as the mean of the superlattice's two interfaces. For electrons it is the second layer's conduction edge less the first's, and for holes the first layer's valence edge less the second's.", "barriers_eV": {"HSE06": {"electrons": -0.054, "holes": 0.352}, "HSE06 with spin–orbit coupling": {"electrons": -0.054, "holes": 0.334}}, "alignment_as_calculated": "of type II, with electrons in the second layer and holes in the first, whose edges lie 0.66 eV apart, though its smaller barrier is near enough to zero for the method's error to change the type", "first_layer": {"material": "Ge", "cell": "four atoms", "unstrained_a_by_Vegards_law_A": 5.65, "mean_strain_in_plane_percent": 0.02, "strain_along_growth_axis_percent": 0.04, "mean_tensile_stress_in_plane_GPa": -0.0, "mean_bond_lengths_A": {"Ge–Ge": 2.447}, "band_gap_eV": {"HSE06": 0.806, "HSE06 with spin–orbit coupling": 0.711}, "HSE06_valleys_above_conduction_edge_eV": {"L": [0.0, 0.0, -0.0, -0.0], "Γ": [0.08], "Δ": [0.24, 0.24, 0.24], "X": [0.44, 0.44, 0.44]}, "r2SCAN_splitting_of_top_two_valence_bands_eV": 0.002, "structure_before_relaxing": {"cell_A": [[3.996, 0.0, 0.0], [0.0, 5.651, 0.0], [0.0, 0.0, 3.995]], "symbols": ["Ge", "Ge", "Ge", "Ge"], "positions_A": [[0.0, 0.0, 0.999], [0.0, 1.413, 2.996], [1.998, 2.826, 2.996], [1.998, 4.238, 0.999]]}, "structure_after_relaxing": {"cell_A": [[3.996, 0.0, 0.0], [0.0, 5.651, 0.0], [0.0, 0.0, 3.997]], "symbols": ["Ge", "Ge", "Ge", "Ge"], "positions_A": [[0.0, 0.0, 0.999], [-0.0, 1.413, 2.998], [1.998, 2.826, 2.998], [1.998, 4.238, 0.999]]}}, "second_layer": {"material": "In0.0625Ga0.9375As0.875Sb0.125", "cell": "one special quasirandom structure of 32 atoms", "unstrained_a_by_Vegards_law_A": 5.735, "mean_strain_in_plane_percent": -1.46, "strain_along_growth_axis_percent": 0.91, "mean_tensile_stress_in_plane_GPa": -2.4, "mean_bond_lengths_A": {"Ga–As": 2.445, "Ga–Sb": 2.567, "In–As": 2.568, "In–Sb": 2.709}, "band_gap_eV": {"HSE06": 1.104, "HSE06 with spin–orbit coupling": 0.991}, "HSE06_valleys_above_conduction_edge_eV": {"Γ": [0.0], "L": [0.51, 0.5, 0.25, 0.27], "Δ": [0.7, 0.68, 0.51], "X": [0.74, 0.73, 0.51]}, "splitting_of_top_two_valence_bands_from_its_parents_under_this_strain_eV": 0.102, "small_cells_own_highest_level_above_the_valence_edge_eV": -0.006, "structure_before_relaxing": {"cell_A": [[7.992, 0.0, 0.0], [0.0, 11.302, 0.0], [0.0, 0.0, 8.183]], "symbols": ["Ga", "As", "Ga", "As", "Ga", "Sb", "Ga", "As", "Ga", "As", "Ga", "As", "Ga", "As", "Ga", "As", "Ga", "As", "In", "Sb", "Ga", "As", "Ga", "As", "Ga", "As", "Ga", "As", "Ga", "As", "Ga", "As"], "positions_A": [[0.0, 0.0, 1.023], [0.0, 1.413, 3.068], [1.998, 2.826, 3.068], [1.998, 4.238, 1.023], [0.0, 0.0, 5.114], [0.0, 1.413, 7.16], [1.998, 2.826, 7.16], [1.998, 4.238, 5.114], [0.0, 5.651, 1.023], [0.0, 7.064, 3.068], [1.998, 8.476, 3.068], [1.998, 9.889, 1.023], [0.0, 5.651, 5.114], [0.0, 7.064, 7.16], [1.998, 8.476, 7.16], [1.998, 9.889, 5.114], [3.996, 0.0, 1.023], [3.996, 1.413, 3.068], [5.994, 2.826, 3.068], [5.994, 4.238, 1.023], [3.996, 0.0, 5.114], [3.996, 1.413, 7.16], [5.994, 2.826, 7.16], [5.994, 4.238, 5.114], [3.996, 5.651, 1.023], [3.996, 7.064, 3.068], [5.994, 8.476, 3.068], [5.994, 9.889, 1.023], [3.996, 5.651, 5.114], [3.996, 7.064, 7.16], [5.994, 8.476, 7.16], [5.994, 9.889, 5.114]]}, "structure_after_relaxing": {"cell_A": [[7.992, 0.0, 0.0], [0.0, 11.302, 0.0], [0.0, 0.0, 8.184]], "symbols": ["Ga", "As", "Ga", "As", "Ga", "Sb", "Ga", "As", "Ga", "As", "Ga", "As", "Ga", "As", "Ga", "As", "Ga", "As", "In", "Sb", "Ga", "As", "Ga", "As", "Ga", "As", "Ga", "As", "Ga", "As", "Ga", "As"], "positions_A": [[0.012, -0.09, 1.088], [0.113, 1.293, 3.081], [2.008, 2.828, 3.073], [2.019, 4.256, 1.041], [0.031, -0.116, 5.045], [0.006, 1.384, 7.143], [2.079, 2.915, 7.16], [2.016, 4.254, 5.1], [0.107, 5.757, 1.012], [0.018, 7.079, 3.084], [2.011, 8.487, 3.081], [2.012, 9.835, 1.024], [0.026, 5.689, 5.133], [0.03, 7.103, 7.151], [1.999, 8.507, 7.151], [2.015, 9.825, 5.114], [3.983, -0.02, 1.009], [3.891, 1.293, 3.079], [5.997, 2.754, 3.165], [5.982, 4.323, 0.956], [3.963, -0.04, 5.124], [3.968, 1.378, 7.141], [5.89, 2.841, 7.062], [5.977, 4.35, 5.183], [3.896, 5.785, 1.028], [3.979, 7.084, 3.085], [5.982, 8.462, 3.07], [5.979, 9.852, 1.039], [3.971, 5.715, 5.116], [3.969, 7.105, 7.15], [5.995, 8.488, 7.162], [5.978, 9.853, 5.099]]}}, "superlattice_before_relaxing": {"cell_A": [[7.992, 0.0, 0.0], [0.0, 11.302, 0.0], [0.0, 0.0, 32.356]], "symbols": ["Ge", "Ge", "Ge", "Ge", "Ge", "Ge", "Ge", "Ge", "Ge", "Ge", "Ge", "Ge", "Ge", "Ge", "Ge", "Ge", "Ge", "Ge", "Ge", "Ge", "Ge", "Ge", "Ge", "Ge", "Ge", "Ge", "Ge", "Ge", "Ge", "Ge", "Ge", "Ge", "Ge", "Ge", "Ge", "Ge", "Ge", "Ge", "Ge", "Ge", "Ge", "Ge", "Ge", "Ge", "Ge", "Ge", "Ge", "Ge", "Ge", "Ge", "Ge", "Ge", "Ge", "Ge", "Ge", "Ge", "Ge", "Ge", "Ge", "Ge", "Ge", "Ge", "Ge", "Ge", "Ga", "As", "Ga", "As", "Ga", "Sb", "Ga", "As", "Ga", "As", "Ga", "As", "Ga", "As", "Ga", "As", "Ga", "As", "In", "Sb", "Ga", "As", "Ga", "As", "Ga", "As", "Ga", "As", "Ga", "As", "Ga", "As", "Ga", "As", "Ga", "As", "Ga", "Sb", "Ga", "As", "Ga", "As", "Ga", "As", "Ga", "As", "Ga", "As", "Ga", "As", "In", "Sb", "Ga", "As", "Ga", "As", "Ga", "As", "Ga", "As", "Ga", "As", "Ga", "As"], "positions_A": [[0.0, 0.0, 0.999], [0.0, 1.413, 2.998], [1.998, 2.826, 2.998], [1.998, 4.238, 0.999], [0.0, 0.0, 4.996], [0.0, 1.413, 6.994], [1.998, 2.826, 6.994], [1.998, 4.238, 4.996], [0.0, 0.0, 8.993], [0.0, 1.413, 10.991], [1.998, 2.826, 10.991], [1.998, 4.238, 8.993], [0.0, 0.0, 12.99], [0.0, 1.413, 14.988], [1.998, 2.826, 14.988], [1.998, 4.238, 12.99], [0.0, 5.651, 0.999], [0.0, 7.064, 2.998], [1.998, 8.477, 2.998], [1.998, 9.889, 0.999], [0.0, 5.651, 4.996], [0.0, 7.064, 6.994], [1.998, 8.477, 6.994], [1.998, 9.889, 4.996], [0.0, 5.651, 8.993], [0.0, 7.064, 10.991], [1.998, 8.477, 10.991], [1.998, 9.889, 8.993], [0.0, 5.651, 12.99], [0.0, 7.064, 14.988], [1.998, 8.477, 14.988], [1.998, 9.889, 12.99], [3.996, 0.0, 0.999], [3.996, 1.413, 2.998], [5.994, 2.826, 2.998], [5.994, 4.238, 0.999], [3.996, 0.0, 4.996], [3.996, 1.413, 6.994], [5.994, 2.826, 6.994], [5.994, 4.238, 4.996], [3.996, 0.0, 8.993], [3.996, 1.413, 10.991], [5.994, 2.826, 10.991], [5.994, 4.238, 8.993], [3.996, 0.0, 12.99], [3.996, 1.413, 14.988], [5.994, 2.826, 14.988], [5.994, 4.238, 12.99], [3.996, 5.651, 0.999], [3.996, 7.064, 2.998], [5.994, 8.477, 2.998], [5.994, 9.889, 0.999], [3.996, 5.651, 4.996], [3.996, 7.064, 6.994], [5.994, 8.477, 6.994], [5.994, 9.889, 4.996], [3.996, 5.651, 8.993], [3.996, 7.064, 10.991], [5.994, 8.477, 10.991], [5.994, 9.889, 8.993], [3.996, 5.651, 12.99], [3.996, 7.064, 14.988], [5.994, 8.477, 14.988], [5.994, 9.889, 12.99], [0.012, 11.212, 17.076], [0.113, 1.293, 19.068], [2.008, 2.828, 19.06], [2.019, 4.256, 17.029], [0.031, 11.186, 21.033], [0.006, 1.384, 23.13], [2.079, 2.915, 23.148], [2.016, 4.254, 21.087], [0.107, 5.757, 17.0], [0.018, 7.079, 19.072], [2.011, 8.487, 19.069], [2.012, 9.835, 17.011], [0.026, 5.689, 21.121], [0.03, 7.103, 23.138], [1.999, 8.507, 23.139], [2.015, 9.825, 21.102], [3.983, 11.282, 16.996], [3.891, 1.293, 19.066], [5.997, 2.754, 19.153], [5.982, 4.323, 16.944], [3.963, 11.262, 21.111], [3.968, 1.378, 23.129], [5.89, 2.841, 23.049], [5.977, 4.35, 21.171], [3.896, 5.785, 17.015], [3.979, 7.084, 19.072], [5.982, 8.462, 19.057], [5.979, 9.852, 17.026], [3.971, 5.715, 21.103], [3.969, 7.105, 23.138], [5.995, 8.488, 23.149], [5.978, 9.853, 21.087], [0.012, 11.212, 25.26], [0.113, 1.293, 27.253], [2.008, 2.828, 27.245], [2.019, 4.256, 25.213], [0.031, 11.186, 29.217], [0.006, 1.384, 31.314], [2.079, 2.915, 31.332], [2.016, 4.254, 29.272], [0.107, 5.757, 25.184], [0.018, 7.079, 27.256], [2.011, 8.487, 27.253], [2.012, 9.835, 25.196], [0.026, 5.689, 29.305], [0.03, 7.103, 31.323], [1.999, 8.507, 31.323], [2.015, 9.825, 29.286], [3.983, 11.282, 25.18], [3.891, 1.293, 27.251], [5.997, 2.754, 27.337], [5.982, 4.323, 25.128], [3.963, 11.262, 29.295], [3.968, 1.378, 31.313], [5.89, 2.841, 31.234], [5.977, 4.35, 29.355], [3.896, 5.785, 25.2], [3.979, 7.084, 27.257], [5.982, 8.462, 27.242], [5.979, 9.852, 25.211], [3.971, 5.715, 29.288], [3.969, 7.105, 31.322], [5.995, 8.488, 31.333], [5.978, 9.853, 29.271]]}, "superlattice_after_relaxing": {"cell_A": [[7.992, 0.0, 0.0], [0.0, 11.302, 0.0], [0.0, 0.0, 32.356]], "symbols": ["Ge", "Ge", "Ge", "Ge", "Ge", "Ge", "Ge", "Ge", "Ge", "Ge", "Ge", "Ge", "Ge", "Ge", "Ge", "Ge", "Ge", "Ge", "Ge", "Ge", "Ge", "Ge", "Ge", "Ge", "Ge", "Ge", "Ge", "Ge", "Ge", "Ge", "Ge", "Ge", "Ge", "Ge", "Ge", "Ge", "Ge", "Ge", "Ge", "Ge", "Ge", "Ge", "Ge", "Ge", "Ge", "Ge", "Ge", "Ge", "Ge", "Ge", "Ge", "Ge", "Ge", "Ge", "Ge", "Ge", "Ge", "Ge", "Ge", "Ge", "Ge", "Ge", "Ge", "Ge", "Ga", "As", "Ga", "As", "Ga", "Sb", "Ga", "As", "Ga", "As", "Ga", "As", "Ga", "As", "Ga", "As", "Ga", "As", "In", "Sb", "Ga", "As", "Ga", "As", "Ga", "As", "Ga", "As", "Ga", "As", "Ga", "As", "Ga", "As", "Ga", "As", "Ga", "Sb", "Ga", "As", "Ga", "As", "Ga", "As", "Ga", "As", "Ga", "As", "Ga", "As", "In", "Sb", "Ga", "As", "Ga", "As", "Ga", "As", "Ga", "As", "Ga", "As", "Ga", "As"], "positions_A": [[-0.005, -0.036, 1.108], [-0.001, 1.497, 3.008], [1.999, 2.914, 2.971], [2.022, 4.295, 0.944], [0.002, 0.089, 5.006], [0.002, 1.492, 7.004], [1.999, 2.906, 6.999], [1.995, 4.309, 4.988], [0.003, 0.075, 8.997], [-0.004, 1.499, 10.982], [2.0, 2.907, 11.011], [2.001, 4.32, 9.003], [0.006, 0.084, 12.972], [0.016, 1.41, 15.013], [1.997, 2.853, 14.994], [1.999, 4.323, 13.021], [-0.002, 5.676, 0.995], [0.001, 7.151, 2.965], [2.004, 8.562, 3.004], [2.011, 9.908, 0.972], [0.002, 5.732, 4.971], [0.004, 7.147, 6.977], [2.0, 8.561, 6.993], [1.995, 9.973, 4.998], [0.002, 5.734, 8.98], [-0.002, 7.131, 10.993], [2.001, 8.538, 10.991], [2.001, 9.962, 8.998], [-0.001, 5.735, 13.009], [0.034, 7.129, 15.026], [1.999, 8.551, 14.919], [1.999, 9.991, 12.956], [3.998, 0.037, 0.993], [3.998, 1.501, 2.967], [5.994, 2.914, 3.005], [5.971, 4.293, 0.999], [3.995, 0.08, 4.971], [3.996, 1.49, 6.979], [5.996, 2.902, 6.989], [5.998, 4.314, 5.0], [3.996, 0.078, 8.986], [4.003, 1.498, 10.982], [5.995, 2.917, 10.952], [5.994, 4.326, 8.967], [3.993, 0.085, 12.98], [3.981, 1.411, 15.032], [5.996, 2.77, 14.833], [5.995, 4.313, 12.949], [3.998, 5.72, 1.037], [3.994, 7.158, 3.011], [5.987, 8.561, 2.996], [5.979, 9.894, 0.948], [3.996, 5.719, 4.99], [3.995, 7.145, 6.984], [5.994, 8.559, 6.998], [5.999, 9.974, 4.996], [3.998, 5.735, 8.985], [4.001, 7.131, 10.995], [5.995, 8.551, 11.018], [5.995, 9.964, 9.009], [4.0, 5.733, 13.006], [3.964, 7.128, 15.018], [5.994, 8.502, 15.002], [5.995, 9.972, 13.023], [0.015, 11.258, 16.969], [0.108, 1.209, 19.06], [2.001, 2.733, 19.092], [1.994, 4.179, 17.078], [0.026, 11.1, 21.024], [0.004, 1.305, 23.122], [2.075, 2.837, 23.144], [2.013, 4.182, 21.096], [0.118, 5.736, 17.012], [0.012, 6.994, 19.111], [2.003, 8.399, 19.064], [1.996, 9.814, 17.025], [0.021, 5.609, 21.149], [0.027, 7.022, 23.157], [1.996, 8.427, 23.139], [2.015, 9.743, 21.098], [3.982, 11.256, 17.001], [3.889, 1.21, 19.104], [5.994, 2.674, 19.142], [5.996, 4.272, 16.932], [3.962, 11.183, 21.138], [3.965, 1.302, 23.145], [5.887, 2.764, 23.055], [5.971, 4.271, 21.169], [3.877, 5.723, 16.992], [3.981, 6.994, 19.073], [5.986, 8.384, 19.066], [5.997, 9.842, 17.069], [3.968, 5.644, 21.115], [3.967, 7.024, 23.149], [5.994, 8.404, 23.15], [5.973, 9.77, 21.094], [0.01, 11.138, 25.258], [0.114, 1.208, 27.261], [2.005, 2.745, 27.221], [2.017, 4.175, 25.202], [0.03, 11.1, 29.23], [-0.005, 1.383, 31.287], [2.092, 2.891, 31.314], [2.013, 4.174, 29.227], [0.106, 5.674, 25.194], [0.019, 7.008, 27.253], [2.011, 8.419, 27.25], [2.011, 9.761, 25.192], [0.024, 5.605, 29.286], [0.006, 7.028, 31.297], [1.997, 8.447, 31.379], [2.017, 9.729, 29.304], [3.983, 11.205, 25.187], [3.887, 1.212, 27.256], [5.996, 2.669, 27.377], [5.982, 4.232, 25.152], [3.972, 11.175, 29.294], [3.997, 1.369, 31.27], [5.895, 2.894, 31.395], [5.978, 4.27, 29.399], [3.897, 5.699, 25.206], [3.978, 7.011, 27.255], [5.983, 8.386, 27.215], [5.979, 9.777, 25.196], [3.972, 5.627, 29.274], [3.989, 7.031, 31.308], [5.994, 8.458, 31.321], [5.98, 9.767, 29.236]]}, "run_times": ["r²SCAN+rVV10 relaxation of a strained layer in VASP, 2 runs (4 to 32 atoms): 121 to 2,953 s each on 16 vCPUs (AMD EPYC).", "r²SCAN and HSE06 levels of a strained layer in VASP, 2 runs (4 to 32 atoms): 413 to 2,533 s each on 16 vCPUs (AMD EPYC, Intel Xeon).", "r²SCAN levels of a strained layer, without and with spin–orbit coupling, in VASP, 2 runs (4 to 32 atoms): 45 to 864 s each on 16 vCPUs (AMD EPYC).", "r²SCAN relaxation of the superlattice in VASP (128 atoms): 2,154 s on 60 vCPUs (AMD EPYC)."]}